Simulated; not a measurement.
{"formula": "Zr5Sn3P", "space_group": "P6_3/mcm", "property": "electric field gradients and quadrupole couplings", "method": {"name": "r²SCAN", "program": "dft", "known_error": "In our tests on 74 crystals, 83 quadrupole couplings of various elements lay typically 10% from the measured ones, and within 25% four times in five, though small ones can be far off."}, "notes": ["The gradients are for atoms at rest. Vzz is the tensor's principal value of largest size. A coupling is the size of eQVzz/h, for the isotope's tabulated quadrupole moment Q (Stone, IAEA, INDC(NDS)-0833, 2021). A site's number counts its element's sites in the structure's order.", "Spin–orbit coupling is left out, which can move the gradients at and beside Sn. In our tests it moved some heavy elements' by next to nothing, and Bi's in Bi₂Se₃ by over half."], "caution": "Some of these results are doubtful; see the notes after them.", "structure": {"cell": {"a": 8.602, "c": 5.95}, "sites": [["Zr", "4d", "1/3", "2/3", 0], ["Zr", "6g", 0.25, 0, 0.25], ["Sn", "6g", 0.6004, 0, 0.25], ["P", "2b", 0, 0, 0]], "relaxed_in": "r²SCAN", "starting_structure": "a calculated one from the Materials Project"}, "values": {"sites": {"Zr1": {"Vzz_1e21_V_per_m2": -2.51, "asymmetry": 0.0, "Vzz_axis": "along c (towards a neighbouring Zr)", "isotope": "91Zr", "quadrupole_coupling_size_MHz": 10.7, "highest_NQR_line_MHz": 3.2}, "Zr2": {"Vzz_1e21_V_per_m2": -2.41, "asymmetry": 0.98, "isotope": "91Zr", "quadrupole_coupling_size_MHz": 10.3, "highest_NQR_line_MHz": 2.72}, "Sn": {"Vzz_1e21_V_per_m2": -12.6, "asymmetry": 0.94}, "P": {"Vzz_1e21_V_per_m2": 1.8, "asymmetry": 0.0}}}, "ground_state": {"method": "r²SCAN", "program": "dft", "energy_above_hull_meV_per_atom": 0, "magnetic_order": "none"}, "notes_on_the_results": {"notes": ["At Sn and P, a coarser mesh of k-points may change the gradient by up to a quarter, or by 0.04 × 10²¹ V/m² where it is small.", "Where the asymmetry is near 1, Vzz's sign and axis say little."]}, "run_times": {"this_property": ["r²SCAN single point with electric field gradients, 2 runs (18 atoms): 9 s (324 k-points) and 11 s (704 k-points) on 16 vCPUs (AMD EPYC)."]}}